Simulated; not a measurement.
{"formula": "CuCmOTe", "space_group": "P4/nmm", "property": "electric field gradients and quadrupole couplings", "method": {"name": "r²SCAN", "program": "dft", "known_error": "In our tests on 74 crystals, none a known magnet or with a U, 83 quadrupole couplings lay typically 10% from the measured ones, but small ones can be far off, and in four salts with nearly degenerate d orbitals Fe's Mössbauer splittings were mostly 1.6 to 3 times too large."}, "notes": ["The gradients are for atoms at rest. Vzz is the tensor's principal value of largest size. A coupling is the size of eQVzz/h, for the isotope's tabulated quadrupole moment Q (Stone, IAEA, INDC(NDS)-0833, 2021).", "Spin–orbit coupling is left out, which can move the gradients at and beside Cm and Te. In our tests it moved some heavy elements' by next to nothing, and Bi's in Bi₂Se₃ by over half.", "The gradients are those of the magnetic state, whose order, uneven filling of the orbitals or slight distortion can give a site a gradient or an asymmetry that the structure's symmetry forbids. Where it makes a site's atoms differ, the largest is given. An NQR line leaves out the hyperfine field of that order, which would split it.", "The remaining notes are on the crystal's structure and ground state.", "Nearly all the compounds of Cm from which the hull is built are copies of like elements' compounds, so a missing competing phase is likelier than usual.", "The gap in r²SCAN is typically 20 to 30% too narrow, by our tests.", "With spin–orbit coupling a gap in r²SCAN is usually too narrow, so it needn't be nearer the real one than the gap without.", "r²SCAN can choose the wrong magnetic order, or give one to a crystal that really has none."], "values": {"sites": {"Cu": {"Vzz_1e21_V_per_m2": -0.58, "asymmetry": 0.0, "Vzz_axis": "along c", "isotope": "63Cu", "quadrupole_coupling_size_MHz": 3.08, "highest_NQR_line_MHz": 1.54}, "Cm": {"Vzz_1e21_V_per_m2": null}, "O": {"Vzz_1e21_V_per_m2": 0.064, "asymmetry": 0.0, "isotope": "17O", "quadrupole_coupling_size_MHz": 0.04, "highest_NQR_line_MHz": 0.012}, "Te": {"Vzz_1e21_V_per_m2": 7.58, "asymmetry": 0.0}}}, "structure": {"origin_choice": 2, "cell": {"a": 4.061, "c": 9.384}, "sites": [["Cu", "2a", 0.75, 0.25, 0], ["Cm", "2c", 0.25, 0.25, 0.3769], ["O", "2b", 0.75, 0.25, 0.5], ["Te", "2c", 0.25, 0.25, 0.8194]], "relaxed_in": "r²SCAN", "starting_structure": "a guess, made by putting other elements into another crystal's structure, with its cell estimated from like compounds, by learned potentials and a fit to DFT's volumes"}, "ground_state": {"method": "r²SCAN", "program": "dft", "energy_above_hull_meV_per_atom": 26, "magnetic_order": "antiferromagnetic"}, "notes_on_the_results": {"notes": ["In 10²¹ V/m², Vzz comes out as +34.6 (asymmetry 0.00) at Cm. That isn't given as a value, since the f shell may be partly filled, and this calculation can't be relied on for which of its orbitals are filled.", "By Löwdin's projections, Cu's d orbitals hold 9.86 electrons, and dxy + dx²−y² − (dxz + dyz)/2 − dz² is 0.00, with z along the axis of Vzz. These counts move charge from anions to cations, so they compare only between sites with like neighbours, and to about 0.03 electron. A positive imbalance makes Vzz more positive, but uneven p orbitals, which aren't counted, often outweigh it."]}, "run_times": {"this_property": ["r²SCAN single point with electric field gradients (8 atoms, 256 k-points, spin-polarised): 2.5 min on 4 vCPUs (Intel Xeon).", "r²SCAN single point (8 atoms, 256 k-points, spin-polarised): 2.3 min on 4 vCPUs (Intel Xeon).", "Together these used 19 vCPU-minutes."]}}